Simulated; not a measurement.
{"material": "V₅Si₃ on InGaP₂(110)", "family": "metallic compounds on III–V and II–VI semiconductors", "design": {"semiconductor": "InGaP2", "face": "(110)", "contact": "V5Si3"}, "name": "V₅Si₃ on InGaP₂(110)", "semiconductor": "InGaP2", "semiconductor_face": "(110)", "contact": "V5Si3", "contact_structure": "relaxed from COD 1539602", "contact_space_group": "I4/mcm", "spin": "none, so any magnetic order is left out", "terminating_element": null, "segregated_element": null, "method": "Periodic cells of alternating semiconductor and contact, each with two interfaces and its own orientation of the contact, which takes the strain. The learned potential PET-MAD chose each cell's endings and arrangement. Our DFT code then relaxed all but the semiconductor's middle in r²SCAN (PAW, 480 eV). A barrier joins r²SCAN's Fermi level to the bulk's HSE06 band edges through the electrostatic potential in that middle, with spin–orbit coupling in the valence edge. It and the interface energy are means of the cell's two interfaces. The interface energy is against the bulk semiconductor and the strained contact, whose strain energy is the learned potential's, at the chemical potentials given, which are in the middle of any range that is left free, and against the pure element for any added atoms. That with no reservoir has each cell at the potentials that favour it least, of those that the two crystals allow with the difference between the two mixed elements held as given. A relaxation has settled once its forces are under 0.12 eV/Å and the next step promises under 0.03 eV, or once they are under 0.35 eV/Å and two steps have gained under 0.03 eV.", "check_against_measurements": {"summary": "This method failed its comparison with measurements on such contacts. Against 47 published barriers of cleanly laid contacts on III–V crystals, nearly all pure metals and two on an antimony-covered face, it was 0.30 eV off (root mean square), and 0.19 eV too low on average. The difference between two contacts on one crystal was 0.22 eV off, which is worse than the 0.17 eV of predicting none, though the difference between two semiconductors under one metal did beat that. These compounds, the ordered alloys and interface energies are unchecked. So these values are this method's, and aren't known to be a real contact's.", "properties": {}}, "notes": ["with one cell, the barrier is that of the arrangement found, and another search could give a different one", "every interface is clean and at 0 K; the search lets the outer 3 to 4 Å of each crystal mix, which for a reactive metal can take up most or all of the contact, as that may be only 11 Å thick", "the search is short and can miss the lowest arrangement, and the barriers have no image lowering or band bending", "the k-mesh is shifted to leave out the zone's centre, so states at a band's very edge aren't sampled; a negative barrier means that the Fermi level lies in the band, and its size is rough", "VASP supplied the band edges' small steps from the k-mesh to the true extrema, and the spin–orbit shift", "the two mixed elements' chemical potentials differ as the energies of formation of InP and GaP do, or as nearly as the contact allows", "InGaP₂ is an ordered crystal, which stands for the alloy with equal parts"], "electron_barrier_eV": 0.73, "hole_barrier_eV": 1.0, "hse06_band_gap_eV": 1.73, "interface_energy_J_per_m2": 1.29, "interface_energy_with_no_reservoir_J_per_m2": 1.65, "values_are": "means over the cells", "cells_without_a_result": 0, "barrier_standard_error_eV": 0.14, "barrier_standard_error_is": "from the 0.14 eV by which such a contact's cells usually scatter", "chemical_potentials_against_the_elements_eV": {"In": -0.35, "Ga": -0.64, "P": -0.35, "V": -0.5, "Si": -0.83}, "cells": [{"contact_face": "(110)", "contact_strains_percent": [-0.5, -1.4], "area_angstrom2": 91.5, "formula": "Ga28In25P56Si48V86", "electron_barrier_eV": 0.73, "hole_barrier_eV": 1.0, "interface_energy_J_per_m2": 1.29, "rough_electron_barriers_at_the_semiconductors_upper_and_lower_faces_from_the_field_in_its_middle_eV": [0.79, 0.67], "depth_of_the_deepest_atom_whose_bonding_differs_from_the_bulks_angstrom": 3.9, "k_mesh": [4, 2, 1], "largest_force_eV_per_angstrom": 0.069, "relaxation_settled": true, "thickest_mixed_layer_angstrom": 0.7, "contact_atoms": 134, "contact_atoms_over_3.6_angstrom_from_the_semiconductors": 94, "structure_from_the_learned_potential": {"lattice_angstrom": [[4.002, 5.714, 0.0], [-12.006, 5.714, 0.0], [0.671, -3.807, 45.426]], "species": ["Si", "Si", "Si", "V", "V", "V", "V", "V", "V", "Si", "Si", "Si", "Si", "Si", "Si", "V", "V", "Si", "V", "V", "V", "V", "Si", "Si", "V", "V", "V", "V", "V", "V", "P", "P", "P", "Ga", "P", "P", "V", "Ga", "Ga", "Ga", "In", "In", "P", "In", "P", "In", "P", "P", "P", "P", "P", "P", "Ga", "Ga", "Ga", "Ga", "In", "In", "In", "In", "P", "P", "P", "P", "Ga", "P", "Ga", "P", "Ga", "P", "Ga", "P", "P", "In", "P", "In", "P", "In", "P", "In", "Ga", "P", "Ga", "P", "Ga", "P", "Ga", "P", "P", "In", "P", "In", "P", "In", "P", "In", "Ga", "P", "Ga", "P", "Ga", "P", "Ga", "P", "P", "In", "P", "In", "P", "In", "P", "In", "Ga", "P", "Ga", "P", "Ga", "P", "Ga", "P", "P", "P", "P", "P", "In", "In", "In", "In", "Ga", "Ga", "Ga", "Ga", "P", "In", "P", "P", "P", "P", "V", "P", "P", "V", "V", "V", "V", "V", "V", "Si", "Si", "V", "V", "V", "V", "V", "Si", "V", "Si", "Si", "Si", "Si", "Si", "Si", "V", "V", "V", "V", "V", "V", "Si", "Si", "Si", "V", "V", "V", "V", "V", "V", "Si", "Si", "Si", "V", "V", "V", "Si", "Si", "Si", "V", "V", "V", "V", "V", "V", "V", "V", "V", "Si", "Si", "Si", "V", "V", "V", "V", "V", "V", "Si", "Si", "Si", "Si", "Si", "Si", "V", "V", "V", "V", "V", "V", "Si", "Si", "Si", "V", "V", "V", "V", "V", "V", "Si", "Si", "Si", "V", "V", "V", "Si", "Si", "Si", "V", "V", "V", "V", "V", "V", "V", "V", "V"], "cartesian_positions_angstrom": [[-3.635, 2.212, -18.868], [-6.333, 6.05, -18.78], [-9.025, 9.841, -18.757], [-1.243, 1.115, -18.718], [0.621, 5.282, -18.712], [-3.931, 4.932, -18.667], [-6.048, 3.391, -18.656], [-8.729, 7.205, -18.636], [-6.609, 8.694, -18.632], [-9.679, 5.09, -17.752], [-1.643, 5.159, -17.724], [-11.031, 6.99, -17.677], [-4.3, 8.94, -17.662], [-0.307, 3.232, -17.667], [-3.033, 7.016, -17.646], [-2.653, 3.11, -16.832], [-0.77, 7.313, -16.785], [1.472, 6.388, -16.722], [-5.316, 6.884, -16.677], [-7.939, 10.563, -16.673], [-7.407, 5.331, -16.625], [1.928, 3.317, -16.537], [-4.976, 4.173, -16.514], [-7.696, 7.95, -16.355], [-5.714, 9.391, -15.773], [-9.638, 6.442, -15.775], [-0.479, 1.727, -15.728], [-0.266, 4.82, -15.734], [-3.007, 5.542, -15.632], [-2.898, 8.484, -15.585], [2.236, 5.234, -14.982], [-1.872, 3.459, -14.682], [-1.307, 6.827, -14.551], [-5.671, 5.305, -14.489], [-4.811, 7.627, -14.385], [1.347, 2.145, -14.309], [-4.16, 3.239, -14.204], [-7.224, 10.928, -14.15], [-8.196, 5.054, -14.133], [0.687, 6.211, -13.3], [-5.894, 8.425, -12.096], [-2.054, 8.488, -12.038], [-4.084, 4.422, -12.047], [-10.014, 8.729, -12.023], [-7.857, 10.09, -12.037], [-2.072, 2.893, -12.0], [-8.0, 4.372, -11.886], [-0.029, 4.498, -11.806], [-9.973, 7.072, -10.085], [-6.006, 6.972, -10.037], [-2.033, 6.966, -10.023], [-1.952, 1.294, -10.013], [-7.933, 11.432, -10.031], [-4.033, 5.648, -9.987], [-8.019, 5.727, -9.961], [0.006, 5.729, -9.852], [-5.997, 8.556, -8.024], [-2.034, 8.556, -8.021], [-9.981, 8.565, -8.013], [-1.974, 2.849, -7.999], [-7.984, 10.128, -8.031], [-4.007, 4.359, -7.998], [-8.016, 4.411, -7.993], [0.02, 4.393, -7.934], [-8.004, 5.714, -6.003], [-6.003, 7.021, -6.003], [-4.002, 5.714, -6.003], [-2.001, 7.021, -6.003], [4.002, 5.714, -6.003], [-10.005, 7.021, -6.003], [0.0, 5.714, -6.003], [-2.001, 1.308, -6.003], [-8.004, 4.406, -4.002], [-6.003, 8.57, -4.002], [-4.002, 4.406, -4.002], [-6.003, 2.857, -4.002], [-8.004, 10.119, -4.002], [2.001, 2.857, -4.002], [0.0, 4.406, -4.002], [-2.001, 2.857, -4.002], [-8.004, 5.714, -2.001], [-6.003, 7.021, -2.001], [-4.002, 5.714, -2.001], [-2.001, 7.021, -2.001], [4.002, 5.714, -2.001], [-10.005, 7.021, -2.001], [0.0, 5.714, -2.001], [-2.001, 1.308, -2.001], [-8.004, 4.406, 0.0], [-6.003, 8.57, 0.0], [-4.002, 4.406, 0.0], [-6.003, 2.857, 0.0], [-8.004, 10.119, 0.0], [2.001, 2.857, 0.0], [0.0, 4.406, 0.0], [-2.001, 2.857, 0.0], [-8.004, 5.714, 2.001], [-6.003, 7.021, 2.001], [-4.002, 5.714, 2.001], [-2.001, 7.021, 2.001], [4.002, 5.714, 2.001], [-10.005, 7.021, 2.001], [0.0, 5.714, 2.001], [-2.001, 1.308, 2.001], [-8.004, 4.406, 4.002], [-6.003, 8.57, 4.002], [-4.002, 4.406, 4.002], [-6.003, 2.857, 4.002], [-8.004, 10.119, 4.002], [2.001, 2.857, 4.002], [0.0, 4.406, 4.002], [-2.001, 2.857, 4.002], [-8.004, 5.714, 6.003], [-6.003, 7.021, 6.003], [-4.002, 5.714, 6.003], [-2.001, 7.021, 6.003], [4.002, 5.714, 6.003], [-10.005, 7.021, 6.003], [0.0, 5.714, 6.003], [-2.001, 1.308, 6.003], [-3.951, 4.133, 7.816], [-7.979, 4.269, 7.846], [-0.105, 4.521, 7.987], [-7.897, 10.033, 7.884], [-10.043, 8.689, 8.008], [-5.954, 8.367, 8.242], [-1.879, 2.644, 8.153], [-2.02, 8.337, 8.167], [-1.124, 6.06, 9.547], [-7.714, 11.176, 9.897], [-7.88, 5.082, 10.015], [-4.197, 4.476, 10.05], [-1.344, 1.37, 10.514], [1.359, 2.94, 10.75], [-9.729, 6.212, 10.939], [-5.834, 5.647, 11.196], [-4.553, 8.596, 11.242], [-2.104, 4.612, 11.258], [-6.259, 3.233, 11.282], [-7.958, 9.162, 11.332], [-0.792, 7.082, 11.719], [-3.499, 6.604, 12.384], [2.99, 5.514, 12.388], [-6.383, 7.576, 12.438], [-1.009, 2.763, 12.391], [-3.857, 3.534, 12.492], [-6.249, 10.306, 12.518], [0.963, 4.21, 13.147], [-8.313, 6.121, 13.26], [-10.676, 7.165, 13.355], [0.776, 6.79, 13.469], [-1.419, 5.316, 13.451], [-5.999, 5.001, 13.465], [-4.117, 9.21, 13.516], [-1.839, 8.161, 13.52], [-8.64, 8.74, 13.533], [-0.956, 1.309, 14.367], [-3.691, 5.106, 14.41], [-4.974, 7.045, 14.42], [-2.337, 3.195, 14.419], [-7.65, 10.837, 14.437], [-6.353, 8.909, 14.52], [-0.039, 3.407, 15.367], [2.075, 4.918, 15.381], [-9.387, 5.297, 15.429], [-7.254, 6.822, 15.458], [-2.744, 7.164, 15.479], [-4.566, 3.017, 15.475], [-0.329, 6.072, 15.551], [-6.965, 4.129, 15.585], [-9.687, 7.93, 15.566], [-7.824, 9.306, 16.447], [-2.433, 1.676, 16.393], [-5.112, 5.506, 16.425], [-4.857, 8.523, 16.454], [0.446, 0.914, 16.41], [-2.202, 4.723, 16.402], [-6.102, 10.508, 17.755], [-0.771, 2.907, 17.725], [-3.43, 6.692, 17.787], [-9.005, 7.009, 17.769], [0.333, 5.112, 17.752], [-6.328, 3.2, 17.795], [-6.557, 7.323, 17.773], [2.776, 5.413, 17.739], [-3.873, 3.517, 17.773], [-7.652, 5.104, 17.78], [1.678, 3.2, 17.757], [-0.978, 7.012, 17.764], [-4.868, 8.533, 19.112], [0.459, 0.914, 19.084], [-2.193, 4.724, 19.103], [-7.79, 9.304, 19.1], [-2.441, 1.684, 19.091], [-5.125, 5.495, 19.117], [-9.67, 7.967, 19.968], [-0.315, 6.056, 19.974], [-6.996, 4.156, 19.997], [-9.396, 5.298, 20.083], [-0.06, 3.39, 20.064], [-2.718, 7.2, 20.099], [-7.265, 6.825, 20.093], [2.08, 4.923, 20.072], [-4.591, 3.014, 20.092], [-7.66, 10.825, 21.083], [-2.323, 3.207, 21.086], [-4.992, 7.014, 21.1], [-6.328, 8.918, 21.096], [-0.991, 1.303, 21.084], [-3.659, 5.109, 21.099], [-10.729, 7.2, 22.089], [-1.394, 5.303, 22.1], [-4.064, 9.103, 22.116], [-8.598, 8.729, 22.088], [0.741, 6.835, 22.096], [-5.924, 4.922, 22.116], [-8.326, 6.053, 22.215], [1.001, 4.164, 22.183], [-1.664, 7.974, 22.221], [2.881, 5.497, 23.069], [-3.783, 3.593, 23.089], [-6.451, 7.394, 23.089], [-6.2, 10.435, 23.081], [-0.869, 2.823, 23.074], [-3.539, 6.626, 23.095], [0.566, 0.994, 24.406], [-2.1, 4.804, 24.431], [-4.773, 8.601, 24.449], [1.676, 3.199, 24.371], [-0.998, 7.02, 24.43], [-7.676, 5.106, 24.44], [-7.884, 9.228, 24.403], [-2.551, 1.607, 24.422], [-5.224, 5.416, 24.45], [-8.984, 7.003, 24.431], [0.348, 5.113, 24.396], [-6.323, 3.201, 24.439], [-6.211, 10.43, 25.765], [-0.887, 2.843, 25.744], [-3.513, 6.622, 25.753], [2.894, 5.502, 25.743], [-3.786, 3.594, 25.783], [-6.489, 7.387, 25.75]]}, "structure_relaxed_in_r2scan": {"lattice_angstrom": [[4.002, 5.714, 0.0], [-12.006, 5.714, 0.0], [0.676, -3.849, 45.411]], "species": ["Si", "Si", "Si", "V", "V", "V", "V", "V", "V", "Si", "Si", "Si", "Si", "Si", "Si", "V", "V", "Si", "V", "V", "V", "V", "Si", "Si", "V", "V", "V", "V", "V", "V", "P", "P", "P", "Ga", "P", "P", "V", "Ga", "Ga", "Ga", "In", "In", "P", "In", "P", "In", "P", "P", "P", "P", "P", "P", "Ga", "Ga", "Ga", "Ga", "In", "In", "In", "In", "P", "P", "P", "P", "Ga", "P", "Ga", "P", "Ga", "P", "Ga", "P", "P", "In", "P", "In", "P", "In", "P", "In", "Ga", "P", "Ga", "P", "Ga", "P", "Ga", "P", "P", "In", "P", "In", "P", "In", "P", "In", "Ga", "P", "Ga", "P", "Ga", "P", "Ga", "P", "P", "In", "P", "In", "P", "In", "P", "In", "Ga", "P", "Ga", "P", "Ga", "P", "Ga", "P", "P", "P", "P", "P", "In", "In", "In", "In", "Ga", "Ga", "Ga", "Ga", "P", "In", "P", "P", "P", "P", "V", "P", "P", "V", "V", "V", "V", "V", "V", "Si", "Si", "V", "V", "V", "V", "V", "Si", "V", "Si", "Si", "Si", "Si", "Si", "Si", "V", "V", "V", "V", "V", "V", "Si", "Si", "Si", "V", "V", "V", "V", "V", "V", "Si", "Si", "Si", "V", "V", "V", "Si", "Si", "Si", "V", "V", "V", "V", "V", "V", "V", "V", "V", "Si", "Si", "Si", "V", "V", "V", "V", "V", "V", "Si", "Si", "Si", "Si", "Si", "Si", "V", "V", "V", "V", "V", "V", "Si", "Si", "Si", "V", "V", "V", "V", "V", "V", "Si", "Si", "Si", "V", "V", "V", "Si", "Si", "Si", "V", "V", "V", "V", "V", "V", "V", "V", "V"], "cartesian_positions_angstrom": [[-3.648, 2.261, -18.839], [-6.353, 6.097, -18.791], [-9.053, 9.9, -18.744], [-1.256, 1.156, -18.702], [0.582, 5.339, -18.692], [-3.921, 4.966, -18.658], [-6.065, 3.441, -18.653], [-8.753, 7.255, -18.636], [-6.616, 8.731, -18.643], [-9.689, 5.127, -17.773], [-1.654, 5.204, -17.689], [-11.051, 7.013, -17.664], [-4.312, 8.984, -17.687], [-0.311, 3.267, -17.663], [-3.04, 7.062, -17.676], [-2.649, 3.166, -16.8], [-0.808, 7.382, -16.743], [1.438, 6.456, -16.708], [-5.29, 6.914, -16.712], [-7.925, 10.578, -16.667], [-7.428, 5.367, -16.63], [1.926, 3.333, -16.533], [-5.003, 4.25, -16.511], [-7.674, 7.975, -16.428], [-5.725, 9.44, -15.798], [-9.595, 6.466, -15.805], [-0.488, 1.766, -15.728], [-0.241, 4.84, -15.712], [-3.052, 5.659, -15.628], [-2.924, 8.526, -15.644], [2.224, 5.301, -14.977], [-1.87, 3.535, -14.658], [-1.285, 6.887, -14.472], [-5.66, 5.358, -14.479], [-4.82, 7.643, -14.401], [1.338, 2.103, -14.271], [-4.126, 3.286, -14.254], [-7.208, 11.005, -14.145], [-8.158, 5.079, -14.125], [0.682, 6.133, -13.276], [-5.926, 8.4, -12.106], [-2.08, 8.44, -12.094], [-4.105, 4.34, -12.048], [-10.019, 8.722, -12.003], [-7.865, 10.089, -12.045], [-2.112, 2.737, -12.033], [-8.022, 4.34, -11.887], [-0.08, 4.425, -11.792], [-9.962, 7.053, -10.074], [-5.993, 6.948, -10.036], [-2.031, 6.945, -10.046], [-1.949, 1.246, -9.975], [-7.919, 11.402, -10.026], [-4.022, 5.617, -10.013], [-8.005, 5.697, -9.97], [0.009, 5.693, -9.863], [-5.992, 8.539, -8.039], [-2.03, 8.538, -8.048], [-9.978, 8.558, -8.024], [-1.986, 2.841, -8.009], [-7.972, 10.115, -8.017], [-4.009, 4.358, -8.0], [-8.011, 4.4, -7.988], [0.015, 4.38, -7.927], [-8.004, 5.714, -6.003], [-6.003, 7.021, -6.003], [-4.002, 5.714, -6.003], [-2.001, 7.021, -6.003], [4.002, 5.714, -6.003], [-10.005, 7.021, -6.003], [0.0, 5.714, -6.003], [-2.001, 1.308, -6.003], [-8.004, 4.406, -4.002], [-6.003, 8.57, -4.002], [-4.002, 4.406, -4.002], [-6.003, 2.857, -4.002], [-8.004, 10.119, -4.002], [2.001, 2.857, -4.002], [0.0, 4.406, -4.002], [-2.001, 2.857, -4.002], [-8.004, 5.714, -2.001], [-6.003, 7.021, -2.001], [-4.002, 5.714, -2.001], [-2.001, 7.021, -2.001], [4.002, 5.714, -2.001], [-10.005, 7.021, -2.001], [0.0, 5.714, -2.001], [-2.001, 1.308, -2.001], [-8.004, 4.406, 0.0], [-6.003, 8.57, 0.0], [-4.002, 4.406, 0.0], [-6.003, 2.857, 0.0], [-8.004, 10.119, 0.0], [2.001, 2.857, 0.0], [0.0, 4.406, 0.0], [-2.001, 2.857, 0.0], [-8.004, 5.714, 2.001], [-6.003, 7.021, 2.001], [-4.002, 5.714, 2.001], [-2.001, 7.021, 2.001], [4.002, 5.714, 2.001], [-10.005, 7.021, 2.001], [0.0, 5.714, 2.001], [-2.001, 1.308, 2.001], [-8.004, 4.406, 4.002], [-6.003, 8.57, 4.002], [-4.002, 4.406, 4.002], [-6.003, 2.857, 4.002], [-8.004, 10.119, 4.002], [2.001, 2.857, 4.002], [0.0, 4.406, 4.002], [-2.001, 2.857, 4.002], [-8.004, 5.714, 6.003], [-6.003, 7.021, 6.003], [-4.002, 5.714, 6.003], [-2.001, 7.021, 6.003], [4.002, 5.714, 6.003], [-10.005, 7.021, 6.003], [0.0, 5.714, 6.003], [-2.001, 1.308, 6.003], [-3.95, 4.138, 7.822], [-7.87, 4.313, 7.89], [-0.064, 4.487, 7.953], [-7.907, 10.036, 7.892], [-10.019, 8.628, 8.063], [-5.88, 8.478, 8.142], [-1.866, 2.653, 8.154], [-1.97, 8.27, 8.237], [-0.989, 5.996, 9.567], [-7.757, 11.179, 9.895], [-7.927, 5.14, 10.072], [-4.206, 4.551, 10.046], [-1.38, 1.389, 10.493], [1.338, 3.008, 10.796], [-9.818, 6.243, 10.935], [-5.852, 5.684, 11.193], [-4.554, 8.575, 11.193], [-2.143, 4.622, 11.252], [-6.263, 3.252, 11.311], [-8.001, 9.168, 11.309], [-0.819, 7.09, 11.689], [-3.472, 6.591, 12.37], [2.966, 5.561, 12.403], [-6.414, 7.645, 12.427], [-1.043, 2.785, 12.398], [-3.906, 3.529, 12.507], [-6.255, 10.331, 12.558], [0.949, 4.236, 13.197], [-8.322, 6.124, 13.294], [-10.712, 7.158, 13.347], [0.751, 6.809, 13.48], [-1.444, 5.329, 13.461], [-5.992, 4.983, 13.463], [-4.124, 9.21, 13.477], [-1.845, 8.132, 13.541], [-8.628, 8.761, 13.525], [-0.972, 1.326, 14.374], [-3.707, 5.119, 14.422], [-4.998, 7.049, 14.408], [-2.354, 3.206, 14.427], [-7.677, 10.847, 14.45], [-6.362, 8.925, 14.538], [-0.073, 3.432, 15.374], [2.062, 4.928, 15.401], [-9.411, 5.315, 15.424], [-7.258, 6.821, 15.453], [-2.791, 7.171, 15.486], [-4.57, 3.04, 15.471], [-0.353, 6.084, 15.557], [-6.991, 4.138, 15.581], [-9.707, 7.948, 15.558], [-7.843, 9.318, 16.436], [-2.459, 1.694, 16.387], [-5.133, 5.511, 16.416], [-4.868, 8.516, 16.446], [0.433, 0.919, 16.402], [-2.216, 4.727, 16.411], [-6.122, 10.517, 17.751], [-0.782, 2.906, 17.727], [-3.448, 6.697, 17.789], [-9.024, 7.021, 17.763], [0.318, 5.119, 17.757], [-6.348, 3.208, 17.782], [-6.575, 7.331, 17.768], [2.766, 5.431, 17.742], [-3.891, 3.522, 17.777], [-7.669, 5.11, 17.777], [1.671, 3.211, 17.765], [-0.993, 7.02, 17.765], [-4.879, 8.533, 19.11], [0.456, 0.917, 19.101], [-2.198, 4.725, 19.103], [-7.807, 9.312, 19.103], [-2.462, 1.696, 19.105], [-5.146, 5.5, 19.117], [-9.677, 7.974, 19.969], [-0.331, 6.065, 19.97], [-7.012, 4.158, 19.988], [-9.425, 5.305, 20.082], [-0.082, 3.397, 20.066], [-2.748, 7.211, 20.099], [-7.262, 6.822, 20.091], [2.076, 4.924, 20.068], [-4.592, 3.017, 20.093], [-7.676, 10.825, 21.088], [-2.332, 3.211, 21.091], [-5.005, 7.018, 21.097], [-6.342, 8.921, 21.085], [-1.003, 1.305, 21.08], [-3.669, 5.114, 21.088], [-10.75, 7.207, 22.086], [-1.412, 5.308, 22.093], [-4.09, 9.112, 22.108], [-8.596, 8.726, 22.091], [0.745, 6.83, 22.092], [-5.925, 4.924, 22.103], [-8.338, 6.06, 22.212], [0.998, 4.164, 22.186], [-1.672, 7.976, 22.21], [2.865, 5.504, 23.065], [-3.799, 3.6, 23.074], [-6.468, 7.404, 23.072], [-6.205, 10.435, 23.066], [-0.864, 2.823, 23.064], [-3.542, 6.628, 23.075], [0.559, 0.988, 24.407], [-2.101, 4.802, 24.423], [-4.781, 8.601, 24.438], [1.661, 3.204, 24.384], [-1.007, 7.022, 24.407], [-7.691, 5.111, 24.431], [-7.897, 9.244, 24.404], [-2.558, 1.621, 24.417], [-5.237, 5.424, 24.432], [-8.99, 7.01, 24.423], [0.354, 5.116, 24.396], [-6.328, 3.206, 24.419], [-6.215, 10.413, 25.778], [-0.882, 2.833, 25.755], [-3.521, 6.616, 25.737], [2.877, 5.512, 25.758], [-3.801, 3.6, 25.763], [-6.502, 7.4, 25.747]]}}], "notes_on_the_results": {"notes": ["the search could add or remove atoms at the chemical potentials given, as if from a reservoir, and the interface energy includes what that gained; had the two crystals been their only source, with pure elements left over or the alloy's proportions shifted, the same cells would give 1.65 J/m², or less if those elements reacted in turn"]}, "run_times": ["structure search with the learned potential PET-MAD, 2 runs (206 to 243 atoms): 994 to 1,261 s each on 16 vCPUs (AMD EPYC, Intel Xeon).", "r²SCAN relaxation in our DFT code (243 atoms): 310 s on 60 vCPUs (Intel Xeon).", "r²SCAN single point in our DFT code (243 atoms): 879 s on 60 vCPUs (Intel Xeon)."]}